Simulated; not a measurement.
{"formula": "CaGa2O4", "space_group": "P2_1/c", "property": "lattice thermal conductivity", "of": {"temperature_K": 300}, "method": {"name": "the phonons' Boltzmann equation with three-phonon, four-phonon and isotope scattering, and wave-like tunnelling between branches, on forces from r²SCAN", "program": "The DFT code, phono3py 4.13 and FourPhonon 1.3, with our own scripts for the force constants", "known_error": "In our test of r²SCAN near 300 K on 44 crystals that are bonded in three dimensions, it lay typically 13% above single crystals' measured values and 50% above polycrystals', and one in ten was off by a factor of 2."}, "notes": ["The conductivity is a mean over directions, for the perfect lattice as it is at 0 K, whether or not that survives to this temperature.", "The force constants were fitted to the forces in 70 randomly displaced supercells, with Born charges found by perturbation theory with r²SCAN.", "The strongest bonds set the cubic forces' share, which says little of a loosely held atom.", "The carriers' medians are weighted by the heat that each mode carries, and that of the free path needn't be the product of the other two. These medians follow whichever modes still carry the heat, so more scattering can raise them.", "Branches are counted from the lowest at each wavevector.", "The phonons' mesh has 75 wavevectors, and a listed mode's share of the heat is that of all its equivalent wavevectors together. The modes nearest Γ also stand for the longer waves that the mesh misses, so their shares, and those of the lowest frequencies, depend on the mesh. The four-phonon rates are sampled at random, so the lifetime and share of a mode that is scattered mostly that way can be far off.", "Tunnelling between branches is in the conductivity, and is left out of the shares of the heat and of the medians.", "An element's sites are numbered in the order in which the structure lists them.", "Wavevectors q are in the reciprocal axes of the conventional cell.", "The remaining notes are on the crystal's structure and ground state.", "The gap in r²SCAN is typically 20 to 30% too narrow, by our tests."], "structure": {"cell": {"a": 7.967, "b": 8.807, "c": 10.588, "beta": 94.86}, "sites": [["Ca", "4e", -0.0009, 0.2127, 0.1297], ["Ca", "4e", 0.4615, 0.236, 0.1468], ["Ga", "4e", 0.1749, 0.554, 0.1392], ["Ga", "4e", 0.2356, 0.059, 0.3698], ["Ga", "4e", 0.2898, 0.6096, 0.6177], ["Ga", "4e", 0.3011, 0.0951, 0.8907], ["O", "4e", 0.029, 0.5285, 0.825], ["O", "4e", 0.1362, 0.7426, 0.0702], ["O", "4e", 0.2085, 0.0703, 0.044], ["O", "4e", 0.2317, 0.2454, 0.2856], ["O", "4e", 0.2753, 0.0848, 0.5411], ["O", "4e", 0.2752, 0.587, 0.303], ["O", "4e", 0.3723, 0.5633, 0.7819], ["O", "4e", 0.4871, 0.6639, 0.5525]], "relaxed_in": "r²SCAN", "starting_structure": "a measured one from the Crystallography Open Database"}, "values": {"conductivity_W_per_m_K": 2.2, "conductivity_by_axis_W_per_m_K": {"a": 2.0, "b": 2.1, "c": 2.3}, "isotopically_pure_conductivity_W_per_m_K": 2.2, "conductivity_in_100_nm_grains_W_per_m_K": 1.8, "conductivity_by_axis_within_one_100_nm_grain_W_per_m_K": {"a": 1.6, "b": 1.8, "c": 2.0}, "frequency_below_which_heat_is_carried_in_100_nm_grains_cm-1": {"50%": 52, "90%": 222}, "percent_of_heat_by_the_lowest_three_branches_in_100_nm_grains": 57, "lattice_thermal_diffusivity_mm2_per_s": 0.9, "isochoric_heat_capacity_MJ_per_m3_K": 2.38, "heat_carriers": {"median_free_path_nm": 26, "median_speed_km_per_s": 2.7, "median_lifetime_ps": 7.3, "percent_of_heat_capacity_that_carries_half_the_heat": 0.42}, "frequency_below_which_heat_is_carried_cm-1": {"50%": 43, "90%": 187}, "percent_of_heat_by_frequency_cm-1": {"0 to 50": 59, "50 to 100": 20, "100 to 150": 7, "150 to 200": 4, "200 to 250": 3, "250 to 300": 2, "over 300": 4}, "percent_of_heat_by_branch": {"1": 26, "2": 31, "3": 10, "4": 3, "5": 3, "6": 1, "7 to 168": 26}, "modes_that_carry_the_most_heat": [{"branch": 2, "at": "q = (1/5, 0, 0)", "equivalent_wavevectors": 2, "frequency_cm-1": 27, "speed_km_per_s": 3.2, "lifetime_ps": 33, "percent_of_heat": 6.0}, {"branch": 2, "at": "q = (1/5, 1/5, 0)", "equivalent_wavevectors": 4, "frequency_cm-1": 36, "speed_km_per_s": 3.1, "lifetime_ps": 19, "percent_of_heat": 5.7}, {"branch": 3, "at": "q = (0, 1/5, 0)", "equivalent_wavevectors": 2, "frequency_cm-1": 43, "speed_km_per_s": 5.3, "lifetime_ps": 11, "percent_of_heat": 4.7}, {"branch": 1, "at": "q = (1/5, 1/5, 0)", "equivalent_wavevectors": 4, "frequency_cm-1": 32, "speed_km_per_s": 2.8, "lifetime_ps": 20, "percent_of_heat": 4.6}, {"branch": 2, "at": "q = (0, 0, 1/3)", "equivalent_wavevectors": 2, "frequency_cm-1": 32, "speed_km_per_s": 2.9, "lifetime_ps": 21, "percent_of_heat": 4.3}, {"branch": 2, "at": "q = (0, 1/5, 1/3)", "equivalent_wavevectors": 4, "frequency_cm-1": 43, "speed_km_per_s": 3.3, "lifetime_ps": 10, "percent_of_heat": 4.1}, {"branch": 1, "at": "q = (0, 1/5, 0)", "equivalent_wavevectors": 2, "frequency_cm-1": 20, "speed_km_per_s": 2.5, "lifetime_ps": 37, "percent_of_heat": 3.5}, {"branch": 1, "at": "q = (0, 0, 1/3)", "equivalent_wavevectors": 2, "frequency_cm-1": 29, "speed_km_per_s": 2.7, "lifetime_ps": 16, "percent_of_heat": 3.0}], "heat_capacity_weighted_anharmonic_linewidth_percent_of_frequency": 2.7, "cubic_forces_at_classical_thermal_displacements_percent_of_harmonic": 17, "four_phonon_percent_of_heat_carrying_phonons_scattering": 19, "tunnelling_percent_of_conductivity": 33}, "ground_state": {"method": "r²SCAN", "program": "dft", "energy_above_hull_meV_per_atom": 1, "magnetic_order": "none"}, "notes_on_the_results": {"notes": ["The conductivity would be 18% higher without four-phonon scattering, and unchanged in the relaxation-time approximation.", "Our own correction for the longest sound waves, which phono3py's mesh samples poorly, gives 14% of the conductivity.", "The grains' walls are taken to scatter every phonon. The conductivity in grains includes 0.71 W/(m K) of tunnelling, which was calculated again with the walls' scattering added to the modes' widths. The values by axis within one grain include tunnelling.", "Tunnelling isn't calculated again for the mean values without four-phonon scattering and with one isotope of each element, but is held at 0.71 W/(m K).", "By the fitted force constants, the lowest optical mode at Γ is 56 cm⁻¹, with 42% of its kinetic energy on Ga (13% on Ga3 and 11% on Ga4), 33% on O and 25% on Ca (22% on Ca1); and the lowest mode of the waves that double the cell, at q = (0, 0, 1/2), is 42 cm⁻¹, with 54% of its kinetic energy on Ga (15% on Ga2 and 14% on Ga4), 26% on O and 20% on Ca (10% on Ca1). A mode can be low because its atoms are heavy, so these shares needn't show which atom is held most loosely.", "A separate calculation of its harmonic spectrum, by frozen waves, found no imaginary mode at its own wavevectors."]}, "run_times": {"this_property": ["Drawing of randomly displaced supercells: 10 s on 4 vCPUs (Intel Xeon).", "r²SCAN single point, 67 runs: from 37 s (224 atoms, 1 k-point) to 6.4 min (280 atoms, 1 k-point) on 4 vCPUs, summing to 2.2 h.", "r²SCAN single point, 5 runs: from 4 s (168 atoms, 4 k-points) to 5 s (280 atoms, 4 k-points) on one H100 GPU, summing to 20 s.", "r²SCAN single point, 2 runs (280 atoms): 35 s (2 k-points) and 2.4 min (4 k-points) on 16 vCPUs.", "r²SCAN DFPT permittivity and Born charges with their ground state (56 atoms, 18 k-points, further k-points of its own for the field's response): 92 s on 16 vCPUs (AMD EPYC).", "phono3py and FourPhonon, phonon Boltzmann transport with three-phonon scattering and randomly sampled four-phonon processes, after a fit of force constants to given forces (56 atoms, 75 three-phonon q-points): 21 min on 32 vCPUs (AMD EPYC).", "Together these used 21 vCPU-hours and 20 s of an H100."]}}